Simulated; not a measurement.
{"material": "amorphous SiO₂/largely crystalline HfO₂ with an oxide layer of 75% Ta and 25% Li", "family": "dipole layers between amorphous silica and largely crystalline hafnia", "design": {"dopant": "Li", "codopant": "Ta", "share": 75}, "added_cations_1e14_per_cm2": {"Li": 1.81, "Ta": 5.44}, "method": "Learned potentials made this structure. NEP89 quenched the two films, and PET-MAD relaxed them, and then, with every mass set to 25 u, melted the middle of the stack at 5000 K, held it at 3200 K for 4.5 ps, cooled it to 1400 K in 9 ps and then to 100 K, and relaxed it. r²SCAN at 500 eV (PAW, Γ point, dipole correction) then relaxed it for up to 12 steps, towards 0.12 eV/Å. Atoms tagged 0 stayed where the potentials put them, and those tagged 2 moved as one body. The undoped stacks' and crystalline oxides' values were calculated beforehand in the DFT code, with the same PAW files. A threshold shift is the vacuum step of a blank, which is the same stack with a layer of HfO₂, less this stack's.", "check_against_measurements": "This method missed its check: for six elements, differences between mean shifts were 0.32 V off, where 0.25 was allowed and predicting no change gives 0.44. That supports a large change's direction, and not its size. The other quantities are unchecked. No measured shift was compared for Li.", "limits": "There is no silicon channel, gate metal or fixed charge, and the layer was put at the interface by hand. The potentials have no explicit long-range electrostatics. PET-MAD's energies favour large dipoles more than r²SCAN's do, so it probably exaggerates differences between layers. The slab's free faces can set its gap. The melt's height is fixed by an assumed volume for each oxide, which the added thickness mostly repeats.", "note": "This is one small glass. Its step scatters from glass to glass by 0.6 to 1.2 V, depending on the layer, so only the mean of many is a prediction. A state's shares are as the DFT code divides it among the atoms, and another division would give other shares.", "zero_of_the_shifts": "The blank only adds HfO₂ to HfO₂, which should shift nothing, yet its vacuum step lies 0.26 ± 0.05 V from that of the stack with no layer, for an unknown cause. So the zero of these shifts is unsure by about that much, and those from the blank were mostly more negative than the measured ones.", "threshold_shift_of_all_cells_V": {"mean": -0.517, "standard_error": 0.08, "cells": 126, "mean_from_the_stack_with_no_layer": -0.257}, "r2SCAN": {"vacuum_step_hafnia_less_silica_eV": 0.062, "slab_gap_eV": 3.35, "highest_filled_state_shares": {"Si": 0.0, "O": 0.96, "Hf": 0.04, "Ta": 0.0, "Li": 0.0}, "lowest_empty_state_shares": {"Si": 0.0, "O": 0.34, "Hf": 0.09, "Ta": 0.57, "Li": 0.0}, "threshold_shift_V": -1.915, "largest_force_left_eV_per_angstrom": 0.103, "dopants": {"Li": {"effective_coordination_number": 4.08, "oxygen_bond_angstrom": 2.078, "share_of_its_oxygens_on_Si": 0.18, "share_of_its_oxygens_on_Hf": 0.82}, "Ta": {"effective_coordination_number": 4.74, "oxygen_bond_angstrom": 1.925, "share_of_its_oxygens_on_Si": 0.08, "share_of_its_oxygens_on_Hf": 0.81}}, "Si_O_Si_bridges": 45, "oxygens_on_one_Si": 6, "O_O_bonds": 0}, "structure_from_the_learned_potentials": {"cell_angstrom": [10.5, 10.5, 29.0], "elements": "Si Si Si O O O O O Si O O O O O O O O O Si O Si O O O Si O O O O O Si O Si O O Si Si O Si Si Si O O O Si O O O Si O O Si O Si Si O O O O O O O O Si O O O Si Si O Si Si Hf O O Hf Hf O Hf O O O O O O Hf O Hf O Hf Hf O O Hf Hf O O O O Hf O O Hf O O O O Hf Hf Hf O Hf O O O O O Hf O O O O O Hf O Hf Hf O Hf O O O Hf O Hf O O O O O Hf O O O Ta O Ta O O O Ta O O Ta O O O O O Ta Li O O O Li O O Ta", "tags": "101000110010010110110100101010110101100011110110011011010001100101011000122122212221121222221212122211121121112211112121112121221111222221211121111111111111111111111111", "positions_angstrom": [[6.13, 7.853, 11.211], [5.356, 6.507, 5.781], [5.533, 1.642, 9.058], [4.18, 5.397, 5.62], [1.628, 4.806, 5.549], [1.114, 8.47, 7.715], [5.268, 2.73, 10.227], [7.204, 3.645, 19.379], [8.049, 5.33, 5.993], [6.78, 2.412, 8.446], [1.996, 1.374, 13.202], [6.089, 2.103, 5.929], [2.906, 4.525, 7.844], [5.599, 4.241, 12.147], [0.042, 10.028, 5.917], [7.81, 3.328, 11.138], [7.404, 6.906, 11.403], [6.75, 5.894, 5.188], [2.962, 5.601, 9.096], [6.186, 9.343, 11.873], [1.043, 8.726, 6.123], [5.505, 7.944, 9.718], [2.514, 9.02, 5.564], [9.442, 9.755, 8.249], [0.477, 1.035, 9.504], [4.476, 9.098, 7.467], [5.132, 7.1, 12.284], [7.927, 3.803, 6.501], [0.615, 9.482, 14.919], [8.487, 1.21, 6.698], [1.981, 6.345, 11.842], [1.762, 1.522, 10.379], [0.017, 8.71, 8.873], [0.575, 6.126, 12.574], [3.513, 2.834, 5.908], [2.683, 1.484, 11.724], [9.267, 3.477, 10.405], [0.571, 7.324, 5.463], [4.574, 1.642, 6.281], [4.758, 7.742, 8.301], [6.319, 2.898, 11.461], [9.686, 1.965, 9.942], [3.871, 0.35, 11.634], [6.21, 1.487, 12.246], [0.358, 5.767, 5.902], [3.342, 2.941, 11.764], [0.589, 9.889, 9.908], [5.62, 6.753, 7.364], [9.351, 6.058, 8.427], [1.812, 6.032, 10.223], [9.094, 4.726, 9.364], [4.083, 9.208, 5.887], [4.128, 5.007, 10.062], [10.378, 4.686, 12.879], [9.804, 0.37, 7.121], [9.745, 7.368, 9.316], [4.896, 7.964, 5.162], [0.142, 5.61, 7.522], [4.504, 1.344, 7.885], [5.834, 0.296, 9.868], [2.631, 7.721, 12.441], [0.369, 1.413, 7.825], [4.37, 0.25, 5.463], [4.032, 4.352, 11.538], [9.456, 5.36, 5.166], [0.501, 8.437, 17.908], [3.315, 7.041, 8.468], [3.998, 7.618, 13.375], [5.489, 0.224, 11.466], [8.207, 6.273, 7.314], [3.06, 4.377, 6.221], [7.349, 2.369, 6.91], [7.122, 5.794, 13.109], [9.685, 5.147, 23.782], [6.188, 7.954, 23.837], [7.76, 8.673, 19.978], [0.938, 9.105, 23.406], [9.687, 10.397, 23.783], [7.936, 3.855, 23.411], [6.59, 4.261, 14.654], [0.937, 7.636, 22.016], [0.935, 5.111, 21.824], [2.685, 5.148, 23.777], [6.223, 1.518, 20.102], [8.003, 10.283, 18.603], [2.687, 1.272, 22.307], [7.919, 7.503, 18.365], [7.939, 9.104, 23.41], [6.184, 2.705, 23.838], [6.186, 1.268, 22.313], [0.936, 3.856, 23.406], [7.934, 2.384, 22.024], [4.285, 0.92, 18.223], [2.687, 6.522, 22.307], [7.887, 5.523, 19.489], [4.445, 10.361, 21.825], [2.604, 1.164, 15.805], [2.688, 7.958, 23.833], [4.442, 5.112, 21.826], [4.437, 3.855, 23.408], [4.122, 8.408, 18.146], [3.128, 3.172, 18.83], [0.776, 7.298, 19.546], [7.937, 7.634, 22.022], [4.307, 6.474, 14.516], [9.745, 3.274, 18.587], [7.936, 5.108, 21.827], [4.839, 4.936, 15.753], [2.402, 1.625, 17.768], [3.008, 5.138, 18.735], [4.439, 7.636, 22.019], [9.684, 1.269, 22.31], [1.303, 3.231, 16.562], [6.005, 9.469, 16.471], [4.157, 8.947, 14.266], [0.885, 5.569, 18.222], [7.936, 10.359, 21.828], [8.016, 7.0, 16.368], [6.186, 5.146, 23.785], [9.926, 8.913, 20.163], [6.554, 6.734, 20.251], [3.383, 5.551, 16.886], [0.935, 10.361, 21.823], [4.101, 9.864, 19.574], [9.69, 7.957, 23.834], [4.448, 8.028, 16.225], [4.44, 9.105, 23.408], [0.934, 2.384, 22.016], [8.146, 1.828, 19.406], [3.606, 3.587, 14.721], [5.917, 9.239, 19.959], [7.386, 1.129, 15.111], [6.188, 6.519, 22.311], [4.437, 2.386, 22.018], [9.686, 6.52, 22.309], [6.187, 10.395, 23.786], [2.688, 10.398, 23.776], [2.44, 0.898, 20.039], [2.685, 2.708, 23.831], [4.957, 4.919, 19.029], [5.272, 2.931, 18.87], [2.133, 8.954, 19.85], [9.687, 2.707, 23.835], [9.589, 6.32, 20.192], [0.646, 8.107, 16.053], [8.715, 8.979, 16.187], [7.384, 2.872, 15.781], [5.685, 3.314, 16.863], [3.07, 5.282, 12.414], [8.408, 5.22, 17.452], [10.208, 4.346, 17.228], [5.884, 6.554, 16.642], [9.826, 1.155, 20.255], [7.565, 10.34, 16.689], [2.551, 6.466, 20.131], [0.746, 3.84, 13.948], [10.398, 3.844, 11.489], [7.634, 1.82, 17.445], [9.995, 6.504, 15.885], [2.056, 2.664, 14.745], [2.342, 10.103, 14.408], [0.751, 0.606, 18.034], [8.855, 4.96, 13.256], [9.151, 3.393, 15.776], [5.33, 7.047, 18.901], [7.331, 7.075, 14.474], [2.448, 7.799, 15.982], [0.742, 10.305, 19.746]]}, "structure_after_r2SCAN": {"cell_angstrom": [10.5, 10.5, 29.0], "elements": "Si Si Si O O O O O Si O O O O O O O O O Si O Si O O O Si O O O O O Si O Si O O Si Si O Si Si Si O O O Si O O O Si O O Si O Si Si O O O O O O O O Si O O O Si Si O Si Si Hf O O Hf Hf O Hf O O O O O O Hf O Hf O Hf Hf O O Hf Hf O O O O Hf O O Hf O O O O Hf Hf Hf O Hf O O O O O Hf O O O O O Hf O Hf Hf O Hf O O O Hf O Hf O O O O O Hf O O O Ta O Ta O O O Ta O O Ta O O O O O Ta Li O O O Li O O Ta", "tags": "101000110010010110110100101010110101100011110110011011010001100101011000122122212221121222221212122211121121112211112121112121221111222221211121111111111111111111111111", "positions_angstrom": [[5.929, 7.907, 11.281], [5.356, 6.507, 5.781], [5.509, 1.671, 9.067], [4.18, 5.397, 5.62], [1.628, 4.806, 5.549], [1.114, 8.47, 7.715], [5.162, 2.8, 10.157], [6.549, 3.675, 19.349], [8.049, 5.33, 5.993], [6.78, 2.412, 8.446], [1.754, 1.454, 13.215], [6.089, 2.103, 5.929], [2.906, 4.525, 7.844], [5.432, 4.291, 12.135], [0.042, 10.028, 5.917], [7.648, 3.326, 11.056], [7.178, 6.942, 11.493], [6.75, 5.894, 5.188], [2.886, 5.616, 9.084], [5.992, 9.391, 11.943], [1.043, 8.726, 6.123], [5.433, 7.99, 9.736], [2.514, 9.02, 5.564], [9.442, 9.755, 8.249], [0.412, 1.05, 9.51], [4.476, 9.098, 7.467], [4.852, 7.168, 12.293], [7.927, 3.803, 6.501], [-0.141, 9.895, 14.976], [8.487, 1.21, 6.698], [1.72, 6.308, 11.763], [1.645, 1.585, 10.417], [0.017, 8.71, 8.873], [0.296, 6.11, 12.468], [3.513, 2.834, 5.908], [2.531, 1.51, 11.788], [9.127, 3.455, 10.381], [0.571, 7.324, 5.463], [4.574, 1.642, 6.281], [4.758, 7.742, 8.301], [6.155, 2.96, 11.433], [9.583, 1.96, 9.892], [3.702, 0.362, 11.671], [6.018, 1.575, 12.256], [0.358, 5.767, 5.902], [3.298, 2.911, 11.802], [0.572, 9.9, 9.901], [5.62, 6.753, 7.364], [9.351, 6.058, 8.427], [1.653, 6.006, 10.126], [9.051, 4.725, 9.344], [4.083, 9.208, 5.887], [4.003, 5.043, 10.106], [10.059, 4.716, 12.889], [9.804, 0.37, 7.121], [9.734, 7.372, 9.307], [4.896, 7.964, 5.162], [0.142, 5.61, 7.522], [4.504, 1.344, 7.885], [5.743, 0.347, 9.93], [2.343, 7.709, 12.307], [0.369, 1.413, 7.825], [4.37, 0.25, 5.463], [3.848, 4.373, 11.567], [9.456, 5.36, 5.166], [-0.102, 8.608, 18.05], [3.315, 7.041, 8.468], [3.646, 7.659, 13.332], [5.323, 0.279, 11.515], [8.207, 6.273, 7.314], [3.06, 4.377, 6.221], [7.349, 2.369, 6.91], [6.797, 5.85, 13.178], [8.974, 5.138, 23.779], [5.477, 7.945, 23.834], [7.072, 8.708, 20.04], [0.228, 9.096, 23.404], [8.976, 10.388, 23.78], [7.225, 3.846, 23.408], [6.101, 4.406, 14.73], [0.226, 7.626, 22.013], [0.224, 5.102, 21.821], [1.975, 5.138, 23.775], [5.523, 1.566, 20.124], [7.282, 10.34, 18.675], [1.976, 1.262, 22.305], [7.232, 7.56, 18.401], [7.228, 9.095, 23.408], [5.473, 2.696, 23.835], [5.475, 1.259, 22.31], [0.225, 3.846, 23.403], [7.223, 2.375, 22.022], [3.646, 1.039, 18.295], [1.977, 6.512, 22.305], [7.198, 5.556, 19.48], [3.734, 10.352, 21.822], [2.057, 1.188, 15.928], [1.977, 7.948, 23.83], [3.731, 5.102, 21.823], [3.726, 3.846, 23.405], [3.439, 8.507, 18.132], [2.501, 3.347, 18.781], [0.105, 7.307, 19.604], [7.226, 7.625, 22.019], [3.792, 6.496, 14.468], [9.134, 3.298, 18.692], [7.225, 5.099, 21.825], [4.338, 5.058, 15.842], [1.728, 1.708, 17.882], [2.448, 5.327, 18.653], [3.728, 7.626, 22.017], [8.974, 1.26, 22.308], [0.738, 3.266, 16.625], [5.376, 9.48, 16.52], [3.726, 8.974, 14.241], [0.277, 5.644, 18.201], [7.225, 10.35, 21.825], [7.462, 7.133, 16.409], [5.475, 5.136, 23.782], [9.215, 8.91, 20.213], [5.867, 6.746, 20.256], [2.848, 5.978, 16.833], [0.224, 10.351, 21.821], [3.414, 9.915, 19.597], [8.979, 7.948, 23.831], [3.743, 8.058, 16.227], [3.729, 9.096, 23.406], [0.224, 2.375, 22.014], [7.451, 1.835, 19.473], [3.105, 3.648, 14.877], [5.21, 9.233, 19.967], [6.719, 1.195, 15.145], [5.477, 6.51, 22.309], [3.726, 2.377, 22.016], [8.975, 6.511, 22.307], [5.476, 10.386, 23.784], [1.977, 10.389, 23.774], [1.723, 0.956, 19.99], [1.974, 2.698, 23.829], [4.383, 5.023, 18.872], [4.615, 2.987, 18.864], [1.486, 8.991, 19.95], [8.976, 2.698, 23.832], [8.908, 6.318, 20.184], [-0.089, 8.515, 16.11], [8.139, 9.133, 16.313], [6.808, 2.924, 15.823], [5.113, 3.373, 16.861], [2.78, 5.238, 12.376], [7.91, 5.325, 17.432], [9.631, 4.312, 17.324], [5.351, 6.665, 16.637], [9.136, 1.127, 20.255], [6.886, 10.427, 16.743], [1.885, 6.479, 20.136], [0.339, 3.896, 14.026], [10.166, 3.802, 11.548], [7.02, 1.874, 17.481], [9.436, 6.888, 15.815], [1.601, 2.665, 14.82], [1.78, 10.074, 14.61], [0.056, 0.676, 18.024], [8.534, 5.006, 13.26], [8.599, 3.392, 15.846], [4.86, 7.306, 18.792], [6.879, 7.177, 14.49], [1.745, 8.26, 15.875], [0.036, 10.273, 19.696]]}, "run_times": ["melt and quench of 2 cells with the learned potential PET-MAD, 64 runs (168 atoms): 2,199 to 11,601 s each on 4 vCPUs (AMD EPYC, Intel Xeon).", "r²SCAN relaxation, 127 runs (168 atoms): 124 to 690 s each on 16 vCPUs (AMD EPYC, Intel Xeon).", "HSE06 single point, 4 runs (168 atoms): 436 to 1,161 s each on 16 vCPUs (AMD EPYC, Intel Xeon)."]}